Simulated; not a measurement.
{"formula": "NaYS2", "space_group": "R-3m", "property": "infrared spectrum", "method": {"name": "r²SCAN, from the harmonic vibrations at Γ and the Born charges", "program": "dft", "known_error": "In our tests of r²SCAN on 200 measured infrared and Raman lines of 41 crystals, half of the frequencies were within 1.6% and nine in ten within 7%, soft ones worst, but no intensity was compared with a measurement."}, "notes": ["By symmetry, the optical modes are A1g + Eg, seen in Raman spectra alone; and 2A2u + 2Eu, seen in infrared spectra alone.", "Only a few kinds of bond are examined in naming a mode's motion, so it may also stretch others.", "The lines are at their harmonic, transverse frequencies. Stability away from Γ wasn't calculated. Intensities are areas, averaged over directions and for a mole of the formula as it's written. A relative one has the largest as 100, and is null where symmetry forbids the line. Brackets give the direction of the field that is absorbed. Only the main shares of the kinetic energy are given.", "The remaining notes are on the crystal's structure and ground state.", "The gap in r²SCAN is typically 20 to 30% too narrow, by our tests."], "caution": "The crystal's structure or ground state is in some doubt; see the notes after the results.", "structure": {"cell": {"a": 3.976, "c": 19.862}, "sites": [["Na", "3a", 0, 0, 0], ["Y", "3b", 0, 0, 0.5], ["S", "6c", 0, 0, 0.2428]], "relaxed_in": "r²SCAN", "starting_structure": "a measured one from the Crystallography Open Database"}, "values": {"infrared_active_lines": 4, "strongest_line_cm-1": 200, "its_intensity_km_per_mol": 1292, "total_intensity_km_per_mol": 1642, "highest_polar_longitudinal_frequency_cm-1": 332, "lines": [{"frequency_cm-1": 128, "symmetry": "Eu (⊥ c)", "relative_intensity": 0, "raman_active": false, "kinetic_energy": "Na 79%, Y 21%", "motion": "stretches Na–S"}, {"frequency_cm-1": 183, "symmetry": "A2u (∥ c)", "relative_intensity": 16, "raman_active": false, "kinetic_energy": "Na 82%, S 17%", "motion": "stretches Na–S"}, {"frequency_cm-1": 200, "symmetry": "Eu (⊥ c)", "relative_intensity": 100, "raman_active": false, "kinetic_energy": "S 64%, Y 29%", "motion": "stretches Y–S"}, {"frequency_cm-1": 215, "symmetry": "Eg", "relative_intensity": null, "raman_active": true, "kinetic_energy": "S 100%"}, {"frequency_cm-1": 273, "symmetry": "A2u (∥ c)", "relative_intensity": 11, "raman_active": false, "kinetic_energy": "Y 48%, S 46%", "motion": "stretches Y–S"}, {"frequency_cm-1": 278, "symmetry": "A1g", "relative_intensity": null, "raman_active": true, "kinetic_energy": "S 100%"}]}, "ground_state": {"method": "r²SCAN", "program": "dft", "energy_above_hull_meV_per_atom": 0, "magnetic_order": "none"}, "notes_on_the_results": {"notes": ["The Born charges, as means over directions and each element's atoms, are 1.24 for Na, 3.43 for Y and −2.33 for S. A line's dipole needn't follow from the mean Born charges, since their principal values run from 1.06 to 1.59 for Na, from 2.02 to 4.14 for Y and from −2.60 to −1.80 for S.", "The remaining notes are on the crystal's structure and ground state.", "Learned potentials relaxed some other structures of this formula and put them higher, and DFT didn't calculate them, so one may still be lower."]}, "run_times": {"this_property": ["r²SCAN DFPT Γ-point phonons, permittivity and Born charges with their ground state (4 atoms, 108 k-points, further k-points of its own for the field's response): 18 s on 4 vCPUs (AMD EPYC)."]}}